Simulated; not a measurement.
{"series": "HCl splitting across the bonds of amorphous HfSiO₄", "what_changes": "the bond", "about": "These values are gathered from the members' own records, and the series may have further members that aren't given here. A pair of members is compared in the methods that have both. The methods disagree on it if two put it in opposite orders, each by more than any stated margin, and it's otherwise too close to tell if one is within that margin. Signs are counted likewise. A percentage is null where the mean size is within the margin. Agreement between methods doesn't show that they're right.", "quantities": [{"quantity": "the lowest energy of reaction, in eV", "methods_and_checks": ["Plane-wave PAW DFT in VASP 6.6.1, at Γ, in periodic amorphous cells with no surface, which a learned potential quenched or annealed and DFT relaxed. The learned potential PET-MAD searched the bonds, and r²SCAN+rVV10 repeated a few. The other methods are single points at its structures. A molecule H–Y splits across a bond M–X, to give M–Y and X–H. It reacts, with no second one to help it, and energies have no zero-point term. A top is a path's highest saddle, and its barrier counts from the lowest minimum found before it, inside the film. A lowest value is among the few bonds that DFT repeated, and a typical one is a mean over about three near the potential's median. Energies over the free gas include the strain of making room in a cell of fixed volume, which a surface would spare, and which can outweigh the bonds' own energies in a dense film or for a large molecule. At a metal, Y usually ends among several cations, of which M is only one and needn't be the nearest, so a film's different bonds can give much the same products. In a silicate X may have no second Si, so that the reaction there cuts no bridge between two Si. These reactions missed our thin check against measurements: the lowest energies of reaction were about 1.1 eV (530%) too low, the measured ones lay between our lowest and typical ones, and one of three orders was wrong. In small molecules all four functionals put such tops about 0.2 eV (15%) under CCSD(T)'s, so their agreement doesn't bound the error. A typical value is also unsure by about 0.2 eV (11 to 27%), from the choice of bonds. In films with a metal, a harder search moved values by up to 0.4 eV (about half their size), and a large molecule's typical ones by far more."], "members": [{"member": "Hf–O", "note": "M and X stay bonded.", "r²SCAN+rVV10": -1.46, "r²SCAN": -1.11, "rev-vdW-DF2": -1.14, "PBE0-D3(BJ)": -1.44}, {"member": "Si–O", "note": "M and X stay bonded.", "r²SCAN+rVV10": -0.64, "r²SCAN": -0.3, "rev-vdW-DF2": -0.48, "PBE0-D3(BJ)": -0.69}], "agreement": {"margin": 0.1, "all methods": {"on_each_member's_sign": {"agree": 2, "disagree": 0}, "on_each_pair's_order": {"agree": 1, "disagree": 0}}, "r²SCAN against r²SCAN+rVV10": {"on_each_member's_sign": {"agree": 2, "disagree": 0}, "on_each_pair's_order": {"agree": 1, "disagree": 0}, "mean_difference": 0.345, "mean_absolute_difference_as_percent_of_the_mean_size": 32.9, "mean_absolute_difference_in_changes_between_members_as_percent_of_their_mean_size": 1.2}, "rev-vdW-DF2 against r²SCAN+rVV10": {"on_each_member's_sign": {"agree": 2, "disagree": 0}, "on_each_pair's_order": {"agree": 1, "disagree": 0}, "mean_difference": 0.24, "mean_absolute_difference_as_percent_of_the_mean_size": 22.9, "mean_absolute_difference_in_changes_between_members_as_percent_of_their_mean_size": 19.5}, "PBE0-D3(BJ) against r²SCAN+rVV10": {"on_each_member's_sign": {"agree": 2, "disagree": 0}, "on_each_pair's_order": {"agree": 1, "disagree": 0}, "mean_difference": -0.015, "mean_absolute_difference_as_percent_of_the_mean_size": 3.3, "mean_absolute_difference_in_changes_between_members_as_percent_of_their_mean_size": 8.5}}}, {"quantity": "a typical top over the free gas, in eV", "methods_and_checks": ["Plane-wave PAW DFT in VASP 6.6.1, at Γ, in periodic amorphous cells with no surface, which a learned potential quenched or annealed and DFT relaxed. The learned potential PET-MAD searched the bonds, and r²SCAN+rVV10 repeated a few. The other methods are single points at its structures. A molecule H–Y splits across a bond M–X, to give M–Y and X–H. It reacts, with no second one to help it, and energies have no zero-point term. A top is a path's highest saddle, and its barrier counts from the lowest minimum found before it, inside the film. A lowest value is among the few bonds that DFT repeated, and a typical one is a mean over about three near the potential's median. Energies over the free gas include the strain of making room in a cell of fixed volume, which a surface would spare, and which can outweigh the bonds' own energies in a dense film or for a large molecule. At a metal, Y usually ends among several cations, of which M is only one and needn't be the nearest, so a film's different bonds can give much the same products. In a silicate X may have no second Si, so that the reaction there cuts no bridge between two Si. These reactions missed our thin check against measurements: the lowest energies of reaction were about 1.1 eV (530%) too low, the measured ones lay between our lowest and typical ones, and one of three orders was wrong. In small molecules all four functionals put such tops about 0.2 eV (15%) under CCSD(T)'s, so their agreement doesn't bound the error. A typical value is also unsure by about 0.2 eV (11 to 27%), from the choice of bonds. In films with a metal, a harder search moved values by up to 0.4 eV (about half their size), and a large molecule's typical ones by far more."], "members": [{"member": "Hf–O", "note": "It's over 2 bonds. The potential found a path of this reaction's own at only 7 of 24 random bonds. Of the 3 typical bonds studied, the molecule splits at another bond first at 1. M and X stay bonded at 2 of them.", "r²SCAN+rVV10": 0.71, "r²SCAN": 1.06, "rev-vdW-DF2": 0.86, "PBE0-D3(BJ)": 0.75}, {"member": "Si–O", "note": "It's over 2 bonds. The potential found a path of this reaction's own at only 7 of 24 random bonds. Of the 3 typical bonds studied, the molecule splits at another bond first at 1. M and X stay bonded at 1 of them.", "r²SCAN+rVV10": 2.2, "r²SCAN": 2.58, "rev-vdW-DF2": 2.27, "PBE0-D3(BJ)": 2.21}], "agreement": {"margin": 0.1, "all methods": {"on_each_member's_sign": {"agree": 2, "disagree": 0}, "on_each_pair's_order": {"agree": 1, "disagree": 0}}, "r²SCAN against r²SCAN+rVV10": {"on_each_member's_sign": {"agree": 2, "disagree": 0}, "on_each_pair's_order": {"agree": 1, "disagree": 0}, "mean_difference": 0.365, "mean_absolute_difference_as_percent_of_the_mean_size": 25.1, "mean_absolute_difference_in_changes_between_members_as_percent_of_their_mean_size": 2.0}, "rev-vdW-DF2 against r²SCAN+rVV10": {"on_each_member's_sign": {"agree": 2, "disagree": 0}, "on_each_pair's_order": {"agree": 1, "disagree": 0}, "mean_difference": 0.11, "mean_absolute_difference_as_percent_of_the_mean_size": 7.6, "mean_absolute_difference_in_changes_between_members_as_percent_of_their_mean_size": 5.4}, "PBE0-D3(BJ) against r²SCAN+rVV10": {"on_each_member's_sign": {"agree": 2, "disagree": 0}, "on_each_pair's_order": {"agree": 1, "disagree": 0}, "mean_difference": 0.025, "mean_absolute_difference_as_percent_of_the_mean_size": 1.7, "mean_absolute_difference_in_changes_between_members_as_percent_of_their_mean_size": 2.0}}}, {"quantity": "a typical energy of reaction, in eV", "methods_and_checks": ["Plane-wave PAW DFT in VASP 6.6.1, at Γ, in periodic amorphous cells with no surface, which a learned potential quenched or annealed and DFT relaxed. The learned potential PET-MAD searched the bonds, and r²SCAN+rVV10 repeated a few. The other methods are single points at its structures. A molecule H–Y splits across a bond M–X, to give M–Y and X–H. It reacts, with no second one to help it, and energies have no zero-point term. A top is a path's highest saddle, and its barrier counts from the lowest minimum found before it, inside the film. A lowest value is among the few bonds that DFT repeated, and a typical one is a mean over about three near the potential's median. Energies over the free gas include the strain of making room in a cell of fixed volume, which a surface would spare, and which can outweigh the bonds' own energies in a dense film or for a large molecule. At a metal, Y usually ends among several cations, of which M is only one and needn't be the nearest, so a film's different bonds can give much the same products. In a silicate X may have no second Si, so that the reaction there cuts no bridge between two Si. These reactions missed our thin check against measurements: the lowest energies of reaction were about 1.1 eV (530%) too low, the measured ones lay between our lowest and typical ones, and one of three orders was wrong. In small molecules all four functionals put such tops about 0.2 eV (15%) under CCSD(T)'s, so their agreement doesn't bound the error. A typical value is also unsure by about 0.2 eV (11 to 27%), from the choice of bonds. In films with a metal, a harder search moved values by up to 0.4 eV (about half their size), and a large molecule's typical ones by far more."], "members": [{"member": "Hf–O", "note": "It's over 3 bonds. The potential found a path of this reaction's own at only 7 of 24 random bonds. M and X stay bonded at 3 of them.", "r²SCAN+rVV10": 0.51, "r²SCAN": 0.86, "rev-vdW-DF2": 0.67, "PBE0-D3(BJ)": 0.54}, {"member": "Si–O", "note": "It's over 3 bonds. The potential found a path of this reaction's own at only 7 of 24 random bonds. M and X stay bonded at 1 of them.", "r²SCAN+rVV10": 1.12, "r²SCAN": 1.49, "rev-vdW-DF2": 1.21, "PBE0-D3(BJ)": 1.14}], "agreement": {"margin": 0.1, "all methods": {"on_each_member's_sign": {"agree": 2, "disagree": 0}, "on_each_pair's_order": {"agree": 1, "disagree": 0}}, "r²SCAN against r²SCAN+rVV10": {"on_each_member's_sign": {"agree": 2, "disagree": 0}, "on_each_pair's_order": {"agree": 1, "disagree": 0}, "mean_difference": 0.36, "mean_absolute_difference_as_percent_of_the_mean_size": 44.2, "mean_absolute_difference_in_changes_between_members_as_percent_of_their_mean_size": 3.3}, "rev-vdW-DF2 against r²SCAN+rVV10": {"on_each_member's_sign": {"agree": 2, "disagree": 0}, "on_each_pair's_order": {"agree": 1, "disagree": 0}, "mean_difference": 0.125, "mean_absolute_difference_as_percent_of_the_mean_size": 15.3, "mean_absolute_difference_in_changes_between_members_as_percent_of_their_mean_size": 11.5}, "PBE0-D3(BJ) against r²SCAN+rVV10": {"on_each_member's_sign": {"agree": 2, "disagree": 0}, "on_each_pair's_order": {"agree": 1, "disagree": 0}, "mean_difference": 0.025, "mean_absolute_difference_as_percent_of_the_mean_size": 3.1, "mean_absolute_difference_in_changes_between_members_as_percent_of_their_mean_size": 1.6}}}]}